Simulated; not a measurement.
{"formula": "GdVF6", "space_group": "Fm-3m", "property": "orbital make-up of the electronic states", "method": {"name": "r²SCAN+U (U = 1 eV on V), with Löwdin's projections of the states", "program": "our DFT code", "known_error": "In our tests on eleven compounds of Cr to Ni, VASP's U, which acts on other orbitals than our DFT code's, gave the d states 1 to 9 points more of the valence edge, in one made the lowest empty state another band's, and moved the d states' centre up by up to 0.4 eV and the anion's p down by up to 0.6 in the five where those were compared, while another choice of orbitals often changes a share by 10 to 60% of itself."}, "notes": ["Our DFT code projects the states on free atoms' orbitals, made orthogonal by Löwdin's method, and our own script averages over energy, so counts and shares are approximate.", "A shell's centre is the mean energy of the middle 80% of its filled states, over all its element's atoms, and its marks are the means around their 10% and 90% points. Its count includes its share of the bonds, so a formally empty shell has one too.", "What a shell has below the lowest energy that is counted, as in the 2s bands of N, O and F, is left out, so its count can be short.", "r²SCAN puts Gd's filled 4f states about 3 eV too high, and its empty ones too low.", "Energies are from the valence-band top, and states are counted down to −12 eV. A shell may have gaps between its marks, so its centre is a mean and needn't be a level. Weight in a distant band can pull a mark far out, and the centre too.", "The U lowers the filled states of the shell that it acts on and raises the empty ones, so these figures depend on its size.", "The shares of the highest filled and the lowest empty state are means over any states that are degenerate with them. Those within 0.3 eV can differ, since a flatter band nearby can outweigh that state.", "The rest of the states lies in shells that aren't named, such as most elements' outer s, or in no orbital, as between the atoms. Most metals' empty p shells aren't projected on, so their neighbours' counts and shares take in part of that weight.", "The d shell of Gd is wide enough to take in part of the neighbours' states, so its weight in the filled states can be too high.", "These states are calculated without spin–orbit coupling, which would split Gd 4f.", "The remaining notes are on the crystal's structure and ground state.", "In our tests on five chlorides and bromides, the gap in r²SCAN with a U was up to 1.5 eV too narrow. We have tested no fluoride, whose gap may be several eV too narrow.", "r²SCAN+U can choose the wrong magnetic order, or give one to a crystal that really has none."], "caution": "The crystal's structure or ground state is in some doubt; see the notes after the results.", "structure": {"cell": {"a": 8.316}, "sites": [["Gd", "4a", 0, 0, 0], ["V", "4b", 0.5, 0.5, 0.5], ["F", "24e", 0.2667, 0, 0]], "relaxed_in": "r²SCAN+U (U = 1 eV on V)", "starting_structure": "a calculated one from the Open Quantum Materials Database"}, "values": {"filled_shells": {"Gd 5d": {"electrons_per_atom": 0.9, "centre_eV": -5.25, "lower_mark_eV": -6.4, "upper_mark_eV": -4.1}, "Gd 4f": {"electrons_per_atom": 7.1, "centre_eV": -3.62, "lower_mark_eV": -4.6, "upper_mark_eV": -3.2}, "V 3d": {"electrons_per_atom": 2.9, "centre_eV": -2.34, "lower_mark_eV": -6.0, "upper_mark_eV": 0.0}, "F 2p": {"electrons_per_atom": 5.6, "centre_eV": -4.69, "lower_mark_eV": -6.1, "upper_mark_eV": -3.6}}, "shares_within_0.3_eV_of_the_valence_band_top_percent": {"V 3d": 80, "F 2p": 17, "Gd 5d": 1, "the rest": 1}, "shares_within_0.3_eV_of_the_conduction_band_bottom_percent": {"V 3d": 88, "F 2p": 9, "Gd 5d": 1, "Gd 4f": 1, "the rest": 1}, "shares_of_the_highest_filled_state_percent": {"V 3d": 79, "F 2p": 20, "the rest": 1}, "shares_of_the_lowest_empty_state_percent": {"V 3d": 89, "F 2p": 6, "Gd 5d": 5, "the rest": 1}, "other_spins_edge_below_the_valence_band_top_eV": 3.09, "other_spins_edge_above_the_conduction_band_bottom_eV": 1.16, "top_and_bottom_have_opposite_spins": false}, "ground_state": {"method": "r²SCAN+U", "program": "our DFT code", "energy_above_hull_meV_per_atom": 71, "magnetic_order": "ferrimagnetic", "kind_of_order_is_decided_in_this_method": false}, "notes_on_the_results": {"notes": ["The remaining notes are on the crystal's structure and ground state.", "The magnetic order is undecided, since the lowest states are too close to rank with confidence.", "The gap depends on the order: in r²SCAN+U and on the same k-points, another state, with opposed spins and no net moment, has a gap that is 0.09 eV wider.", "The electrons with a U may settle in several states, and this is the lowest that a search found in this cell."]}, "run_times": {"this_property": ["Our DFT code, r²SCAN+U single point with density of states (8 atoms, 5×5×5 k-mesh, 12×12×12 k-mesh for the density of states, spin-polarised): 17 s on 16 vCPUs (Intel Xeon)."]}}